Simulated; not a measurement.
{"formula": "Ba2LaGaSe5", "space_group": "P-1", "property": "infrared spectrum", "method": {"name": "r²SCAN+rVV10, from the harmonic vibrations at Γ and the Born charges, with the response to a field in r²SCAN", "program": "dft", "known_error": "In our tests of r²SCAN on 200 measured infrared and Raman lines of 41 crystals, half of the frequencies were within 1.6% and nine in ten within 7%, soft ones worst, but no intensity was compared with a measurement."}, "notes": ["By symmetry, the optical modes are 27Ag, seen in Raman spectra alone; and 24Au, seen in infrared spectra alone.", "Only a few kinds of bond are examined in naming a mode's motion, so it may also stretch others.", "The lines are at their harmonic, transverse frequencies. Stability away from Γ wasn't calculated. Intensities are areas, averaged over directions and for a mole of the formula as it's written. A relative one has the largest as 100, and is null where symmetry forbids the line. Only the main shares of the kinetic energy are given.", "The remaining notes are on the crystal's structure and ground state.", "The gap in r²SCAN+rVV10 is typically 20 to 30% too narrow, by our tests."], "caution": "The crystal's structure or ground state is in some doubt; see the notes after the results.", "structure": {"cell": {"a": 7.316, "b": 8.922, "c": 9.604, "alpha": 103.99, "beta": 102.88, "gamma": 107.94}, "sites": [["Ba", "2i", 0.1353, 0.4789, 0.2997], ["Ba", "2i", 0.1652, 0.9931, 0.298], ["La", "2i", 0.4962, 0.2338, 0.9959], ["Ga", "2i", 0.3006, 0.3687, 0.6837], ["Se", "2i", 0.0154, 0.7641, 0.51], ["Se", "2i", 0.1899, 0.9046, 0.9431], ["Se", "2i", 0.1958, 0.4018, 0.9154], ["Se", "2i", 0.479, 0.6437, 0.6794], ["Se", "2i", 0.488, 0.1878, 0.6737]], "relaxed_in": "r²SCAN+rVV10", "starting_structure": "a guess, made by putting other elements into another crystal's structure, and relaxing or resizing it with learned potentials"}, "values": {"infrared_active_lines": 24, "strongest_line_cm-1": 138, "its_intensity_km_per_mol": 368, "total_intensity_km_per_mol": 1834, "highest_polar_longitudinal_frequency_cm-1": 280, "lines": [{"frequency_cm-1": 50, "symmetry": "Ag", "relative_intensity": null, "raman_active": true, "kinetic_energy": "Ba 46%, Se 38%"}, {"frequency_cm-1": 54, "symmetry": "Ag", "relative_intensity": null, "raman_active": true, "kinetic_energy": "Ba 76%, Se 18%"}, {"frequency_cm-1": 56, "symmetry": "Au", "relative_intensity": 3, "raman_active": false, "kinetic_energy": "Ba 62%, Se 24%"}, {"frequency_cm-1": 59, "symmetry": "Au", "relative_intensity": 5, "raman_active": false, "kinetic_energy": "Ba 45%, Se 33%, La 20%"}, {"frequency_cm-1": 61, "symmetry": "Ag", "relative_intensity": null, "raman_active": true, "kinetic_energy": "Se 42%, Ba 33%, La 16%"}, {"frequency_cm-1": 62, "symmetry": "Ag", "relative_intensity": null, "raman_active": true, "kinetic_energy": "Ba 42%, Se 36%"}, {"frequency_cm-1": 65, "symmetry": "Au", "relative_intensity": 2, "raman_active": false, "kinetic_energy": "Ba 47%, Se 26%, La 24%"}, {"frequency_cm-1": 67, "symmetry": "Ag", "relative_intensity": null, "raman_active": true, "kinetic_energy": "Ba 70%, Se 21%"}, {"frequency_cm-1": 69, "symmetry": "Ag", "relative_intensity": null, "raman_active": true, "kinetic_energy": "Se 40%, La 38%, Ba 20%"}, {"frequency_cm-1": 73, "symmetry": "Au", "relative_intensity": 5, "raman_active": false, "kinetic_energy": "Ba 60%, Se 30%"}, {"frequency_cm-1": 77, "symmetry": "Ag", "relative_intensity": null, "raman_active": true, "kinetic_energy": "Se 45%, Ga 23%, Ba 18%"}, {"frequency_cm-1": 79, "symmetry": "Ag", "relative_intensity": null, "raman_active": true, "kinetic_energy": "Ba 36%, Se 33%, La 21%"}, {"frequency_cm-1": 80, "symmetry": "Au", "relative_intensity": 5, "raman_active": false, "kinetic_energy": "Ba 44%, Se 32%, La 17%"}, {"frequency_cm-1": 83, "symmetry": "Ag", "relative_intensity": null, "raman_active": true, "kinetic_energy": "Ba 66%, Se 31%"}, {"frequency_cm-1": 87, "symmetry": "Au", "relative_intensity": 7, "raman_active": false, "kinetic_energy": "Se 66%, Ba 31%", "motion": "turns GaSe₄ groups"}, {"frequency_cm-1": 92, "symmetry": "Au", "relative_intensity": 34, "raman_active": false, "kinetic_energy": "Ba 40%, Se 39%, Ga 19%"}, {"frequency_cm-1": 94, "symmetry": "Ag", "relative_intensity": null, "raman_active": true, "kinetic_energy": "Se 57%, Ba 24%, Ga 17%"}, {"frequency_cm-1": 96, "symmetry": "Au", "relative_intensity": 14, "raman_active": false, "kinetic_energy": "Se 53%, Ba 22%, Ga 16%"}, {"frequency_cm-1": 96, "symmetry": "Ag", "relative_intensity": null, "raman_active": true, "kinetic_energy": "Se 60%, Ba 23%"}, {"frequency_cm-1": 100, "symmetry": "Au", "relative_intensity": 8, "raman_active": false, "kinetic_energy": "Se 52%, Ga 21%"}, {"frequency_cm-1": 101, "symmetry": "Ag", "relative_intensity": null, "raman_active": true, "kinetic_energy": "Se 45%, Ba 43%"}, {"frequency_cm-1": 101, "symmetry": "Au", "relative_intensity": 20, "raman_active": false, "kinetic_energy": "Se 74%, Ba 20%"}, {"frequency_cm-1": 103, "symmetry": "Ag", "relative_intensity": null, "raman_active": true, "kinetic_energy": "Se 59%, Ba 32%"}, {"frequency_cm-1": 107, "symmetry": "Au", "relative_intensity": 10, "raman_active": false, "kinetic_energy": "Ba 51%, Se 44%"}, {"frequency_cm-1": 110, "symmetry": "Ag", "relative_intensity": null, "raman_active": true, "kinetic_energy": "Se 79%"}, {"frequency_cm-1": 112, "symmetry": "Ag", "relative_intensity": null, "raman_active": true, "kinetic_energy": "Se 70%, La 17%"}, {"frequency_cm-1": 115, "symmetry": "Au", "relative_intensity": 15, "raman_active": false, "kinetic_energy": "Se 78%, Ba 18%"}, {"frequency_cm-1": 118, "symmetry": "Au", "relative_intensity": 9, "raman_active": false, "kinetic_energy": "Se 80%", "motion": "turns GaSe₄ groups"}, {"frequency_cm-1": 123, "symmetry": "Au", "relative_intensity": 12, "raman_active": false, "kinetic_energy": "Se 83%"}, {"frequency_cm-1": 125, "symmetry": "Ag", "relative_intensity": null, "raman_active": true, "kinetic_energy": "Se 90%", "motion": "stretches La–Se"}, {"frequency_cm-1": 128, "symmetry": "Ag", "relative_intensity": null, "raman_active": true, "kinetic_energy": "Se 69%, Ba 23%"}, {"frequency_cm-1": 133, "symmetry": "Au", "relative_intensity": 5, "raman_active": false, "kinetic_energy": "Se 83%", "motion": "bends GaSe₄ groups"}, {"frequency_cm-1": 136, "symmetry": "Ag", "relative_intensity": null, "raman_active": true, "kinetic_energy": "Se 82%", "motion": "stretches La–Se"}, {"frequency_cm-1": 138, "symmetry": "Au", "relative_intensity": 100, "raman_active": false, "kinetic_energy": "Se 65%, La 20%", "motion": "stretches La–Se"}, {"frequency_cm-1": 142, "symmetry": "Ag", "relative_intensity": null, "raman_active": true, "kinetic_energy": "Se 75%, La 21%", "motion": "stretches La–Se"}, {"frequency_cm-1": 143, "symmetry": "Au", "relative_intensity": 10, "raman_active": false, "kinetic_energy": "Se 78%"}, {"frequency_cm-1": 147, "symmetry": "Ag", "relative_intensity": null, "raman_active": true, "kinetic_energy": "Se 85%", "motion": "bends GaSe₄ groups"}, {"frequency_cm-1": 152, "symmetry": "Ag", "relative_intensity": null, "raman_active": true, "kinetic_energy": "Se 73%, La 25%", "motion": "stretches La–Se"}, {"frequency_cm-1": 154, "symmetry": "Au", "relative_intensity": 45, "raman_active": false, "kinetic_energy": "Se 65%, La 34%", "motion": "stretches La–Se"}, {"frequency_cm-1": 159, "symmetry": "Au", "relative_intensity": 42, "raman_active": false, "kinetic_energy": "Se 63%, La 33%", "motion": "stretches La–Se"}, {"frequency_cm-1": 161, "symmetry": "Ag", "relative_intensity": null, "raman_active": true, "kinetic_energy": "Se 83%", "motion": "bends GaSe₄ groups"}, {"frequency_cm-1": 163, "symmetry": "Au", "relative_intensity": 25, "raman_active": false, "kinetic_energy": "Se 83%, La 17%", "motion": "stretches La–Se"}, {"frequency_cm-1": 164, "symmetry": "Ag", "relative_intensity": null, "raman_active": true, "kinetic_energy": "Se 56%, La 42%", "motion": "stretches La–Se"}, {"frequency_cm-1": 186, "symmetry": "Au", "relative_intensity": 7, "raman_active": false, "kinetic_energy": "Se 87%", "motion": "stretches Ga–Se"}, {"frequency_cm-1": 186, "symmetry": "Ag", "relative_intensity": null, "raman_active": true, "kinetic_energy": "Se 92%", "motion": "stretches Ga–Se"}, {"frequency_cm-1": 210, "symmetry": "Au", "relative_intensity": 42, "raman_active": false, "kinetic_energy": "Se 50%, Ga 46%", "motion": "stretches Ga–Se antisymmetrically"}, {"frequency_cm-1": 218, "symmetry": "Ag", "relative_intensity": null, "raman_active": true, "kinetic_energy": "Ga 49%, Se 45%", "motion": "stretches Ga–Se antisymmetrically"}, {"frequency_cm-1": 239, "symmetry": "Au", "relative_intensity": 46, "raman_active": false, "kinetic_energy": "Ga 63%, Se 37%", "motion": "stretches Ga–Se antisymmetrically"}, {"frequency_cm-1": 242, "symmetry": "Ag", "relative_intensity": null, "raman_active": true, "kinetic_energy": "Ga 59%, Se 37%", "motion": "stretches Ga–Se antisymmetrically"}, {"frequency_cm-1": 271, "symmetry": "Ag", "relative_intensity": null, "raman_active": true, "kinetic_energy": "Ga 59%, Se 40%", "motion": "stretches Ga–Se antisymmetrically"}, {"frequency_cm-1": 272, "symmetry": "Au", "relative_intensity": 27, "raman_active": false, "kinetic_energy": "Ga 58%, Se 41%", "motion": "stretches Ga–Se antisymmetrically"}]}, "ground_state": {"method": "r²SCAN+rVV10", "program": "dft", "energy_above_hull_meV_per_atom": 8, "magnetic_order": "none"}, "notes_on_the_results": {"notes": ["The Born charges, as means over directions and each element's atoms, are 2.75 for Ba, 3.67 for La, 2.22 for Ga and −2.28 for Se. A line's dipole needn't follow from the mean Born charges, since their principal values run from 2.80 to 4.56 for La and from −3.28 to −1.58 for Se.", "The remaining notes are on the crystal's structure and ground state.", "The crystal lies 8 meV per atom above another structure of this formula, one from OQMD in space group Pnma."]}, "run_times": {"this_property": ["r²SCAN+rVV10 finite-difference Γ-point phonons with their ground state (18 atoms, 36 k-points): 23 min on 16 vCPUs (Intel Xeon).", "r²SCAN DFPT permittivity and Born charges with their ground state (18 atoms, 36 k-points, further k-points of its own for the field's response): 2.6 min on 16 vCPUs (Intel Xeon).", "Together these used 6.8 vCPU-hours."]}}